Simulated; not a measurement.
{"formula": "HfMoO4", "space_group": "C2/m", "property": "electric field gradients and quadrupole couplings", "method": {"name": "r²SCAN+U (U = 2.7 eV on Mo)", "program": "dft", "known_error": "In our tests on 74 crystals, none a known magnet or with a U, 83 quadrupole couplings lay typically 10% from the measured ones, but small ones can be far off, and in four salts with nearly degenerate d orbitals Fe's Mössbauer splittings were mostly 1.6 to 3 times too large."}, "notes": ["The gradients are for atoms at rest. Vzz is the tensor's principal value of largest size. A coupling is the size of eQVzz/h, for the isotope's tabulated quadrupole moment Q (Stone, IAEA, INDC(NDS)-0833, 2021). A site's number counts its element's sites in the structure's order.", "Spin–orbit coupling is left out, which can move the gradients at and beside Hf. In our tests it moved some heavy elements' by next to nothing, and Bi's in Bi₂Se₃ by over half.", "The gradients are those of the magnetic state, whose order, uneven filling of the orbitals or slight distortion can give a site a gradient or an asymmetry that the structure's symmetry forbids. Where it makes a site's atoms differ, the largest is given. An NQR line leaves out the hyperfine field of that order, which would split it.", "The remaining notes are on the crystal's structure and ground state.", "The gap in r²SCAN+U may be too narrow, but a U on Mo or W can also open a gap in a crystal that is really a metal.", "r²SCAN+U can choose the wrong magnetic order, or give one to a crystal that really has none.", "With a U, an order of the d orbitals can distort a crystal far more than it really does."], "caution": "Some of these results are doubtful; see the notes after them.", "structure": {"cell": {"a": 6.747, "b": 6.711, "c": 3.216, "beta": 91.38}, "sites": [["Hf", "2a", 0, 0, 0], ["Mo", "2d", 0, 0.5, 0.5], ["O", "4h", 0, 0.1975, 0.5], ["O", "4i", 0.3098, 0, 0.0119]], "relaxed_in": "r²SCAN+U (U = 2.7 eV on Mo)", "starting_structure": "a calculated one from the Alexandria database"}, "values": {"sites": {"Hf": {"Vzz_1e21_V_per_m2": 16.6, "asymmetry": 0.59, "isotope": "177Hf", "quadrupole_coupling_size_MHz": 1356, "highest_NQR_line_MHz": 280}, "Mo": {"Vzz_1e21_V_per_m2": -9.78, "asymmetry": 0.29, "isotope": "95Mo", "quadrupole_coupling_size_MHz": 5.2, "highest_NQR_line_MHz": 1.54}, "O1": {"Vzz_1e21_V_per_m2": 3.37, "asymmetry": 0.79, "Vzz_axis": "along b (towards a neighbouring Mo)", "isotope": "17O", "quadrupole_coupling_size_MHz": 2.09, "highest_NQR_line_MHz": 0.571}, "O2": {"Vzz_1e21_V_per_m2": -2.1, "asymmetry": 0.99, "isotope": "17O", "quadrupole_coupling_size_MHz": 1.3, "highest_NQR_line_MHz": 0.345}}}, "ground_state": {"method": "r²SCAN+U", "program": "dft", "energy_above_hull_meV_per_atom": 56, "magnetic_order": "antiferromagnetic"}, "notes_on_the_results": {"notes": ["By Löwdin's projections, O1's p orbital along the axis of Vzz holds 1.61 electrons, and the two across it 1.70 each on average; O2's p orbital along the axis of Vzz holds 1.70 electrons, and the two across it 1.65 each on average. These counts move charge from anions to cations, so they compare only between sites with like neighbours, and to about 0.03 electron. In our tests an imbalance of under 0.2 electron followed the gradient poorly.", "Where the asymmetry is near 1, Vzz's sign and axis say little.", "The remaining notes are on the crystal's structure and ground state.", "The crystal's relaxation began in space group Cmmm with 6 atoms in the primitive cell, and didn't keep that symmetry.", "The electrons with a U may settle in several states, and this is the lowest that a search found in this cell.", "A U works against bonds between atoms of Mo or W, and favours moments in their place: in our tests with r²SCAN, it removed the pairs of MoO₂'s measured structure, and took the real La₂Mo₂O₇ from 9 to 67 meV per atom above the hull. Here such atoms have moments and lie near enough to bond, so those moments, the structure and any gap may be false, and the crystal may seem more stable than it is."]}, "run_times": {"this_property": ["r²SCAN+U single point with electric field gradients (12 atoms, 256 k-points, spin-polarised): 23 s on 16 vCPUs (AMD EPYC).", "r²SCAN+U single point (12 atoms, 256 k-points, spin-polarised): 28 s on 16 vCPUs (AMD EPYC).", "Together these used 14 vCPU-minutes."]}}